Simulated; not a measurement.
{"fragment": "Zn(C2H5)", "formula": "ZnC2H5", "face": "Pt(111)", "about": "Part of a network of reactions for the thermal atomic layer deposition of Pt on itself. The slab was cut from the crystal at rev-vdW-DF2's lattice (a = 3.954 Å), and is 6.8 Å thick, with its lowest 50% of atoms held. In rev-vdW-DF2's tests of this slab with Cl, CO and an adatom, a finer k-mesh than the energies' moved an energy of adsorption by up to 0.02 eV (1.5%), a wider cell (where the site was the same) by 0.03 eV (1.7%), and more held layers by 0.04 eV (2.7%), where the percentages are of those energies' mean size.", "method": "Plane-wave PAW DFT. rev-vdW-DF2 made the structures and vibrations, from starts that learned potentials proposed, and r²SCAN+rVV10, optB88-vdW and RPBE are single points on those structures. optB88-vdW is close kin to rev-vdW-DF2, so their agreement shows little, and RPBE has no dispersion, so it binds large fragments too weakly. A star marks what is adsorbed. Each fragment is alone in its cell on a clean face, where a film that grows is crowded and rough. Energies are electronic, with no zero-point energy unless they say so. The slab is Pt76, with its lowest 38 atoms held, in a cell of 1.29 nm² by 25 Å, with a dipole correction. Its k-mesh is 2×2 shifted for structures and 3×3 shifted for energies, which are extrapolated from a Gaussian smearing of 0.2 eV. Each energy had a search for lower electronic states. rev-vdW-DF2's also tested for a magnet, and the other methods have spin only where it found one. Free molecules and solids were relaxed in rev-vdW-DF2 too, in cells and meshes of their own, and each method has one cutoff for them and the slab. Atoms count as bonded within 1.22 times the sum of their covalent radii plus 0.1 Å, and hollows of different stacking aren't told apart. Wavenumbers are with the slab held still, so by the reduced mass the stretch of a bond to one of its atoms is too low, by up to about half where that atom is much the lighter.", "search": "The learned potential PET-MAD relaxed 112 starts, which were made by docking it at random sites. It then tried 64 changes to the lowest. Another learned potential relaxed 144 more starts. DFT relaxed 5 of the proposed structures.", "known_errors": ["Against 9 binding energies of H, O and small molecules on Ru, Rh and Ir, derived from measurements, the mean absolute error was 0.33 eV (29% of the mean size) in rev-vdW-DF2, 0.49 (43%) in r²SCAN+rVV10, 0.33 (29%) in optB88-vdW and 0.29 (25%) in RPBE. In rev-vdW-DF2, all of them were too strong. RPBE's error is mostly that of NH₃ and two alkanes, which it binds too weakly or not at all. In rev-vdW-DF2, 7 differences between them of over 0.2 eV (0.61 on average) were 25% off, and 100% had the right sign. So rev-vdW-DF2 missed our pass mark (0.2 eV and 25%, with differences under 50% off and 85% right in sign). Trends between faces are barely tested. No measured case had a halogen, a precursor or a large ligand, or was on Mo or a compound.", "In all 26 whole reactions that were checked against tabulated enthalpies (of metal halides, carbonyls and RuO₄), all four methods put the way from the gaseous precursor to the film too far uphill, by a mean 1.6 to 1.9 eV a molecule (47% to 57% of the mean size). Their spread doesn't show this error, and how it's shared among the steps is unknown.", "A random 75 early fragments were searched again, about three times as hard and from another seed. In rev-vdW-DF2 that found a state over 0.1 eV lower (3% of a mean formation energy) in 6 of them, by at most 0.8 eV. The larger ones among them had had about 50 to 65 starts on PET-MAD, where later ones have 112."], "first_starts_that_became_something_else_on_PET-MAD": {"Zn* + C2H5*": 20}, "formation_energy_eV": {"reaction": "Zn(solid) + 2 CH4(g) → Zn(C2H5)* + 1.5 H2(g)", "rev-vdW-DF2": 0.16, "r²SCAN+rVV10": 0.21, "optB88-vdW": 0.1, "RPBE": 0.62, "range": "0.52 eV, 191% of their mean size (0.11 eV without RPBE)", "signs": "agree"}, "in_rev-vdW-DF2": {"bonded": "Zn to 3 Pt", "bonds_to_the_slab_Å": {"Zn1–Pt(s)": [2.58, 2.62, 2.62]}, "own_bonds_Å": {"Zn1–C2": 1.97, "C2–H3": 1.1, "C2–H4": 1.1, "C2–C5": 1.52, "C5–H6": 1.1, "C5–H7": 1.1, "C5–H8": 1.1}, "bader_charge_e": 0.45, "bader_charges_e": {"Zn1": 0.65, "C2": -0.24, "H3": 0.01, "H4": 0.01, "C5": 0.04, "H6": -0.0, "H7": -0.0, "H8": 0.0}, "work_function_eV": {"clean": 5.95, "with_it": 5.54}, "d_band_centre_of_the_bonded_atoms_when_clean_eV": -2.18, "largest_move_of_a_slab_atom_Å": 0.05, "wavenumbers_cm-1": "17 38 57 64 71 146 222 223 491 617 887 919 985 1101 1202 1362 1403 1438 1440 2915 2955 2974 2993 3016", "structure_Å": "Zn1 0.00 0.00 2.05; C2 0.25 0.43 3.96; H3 0.76 -0.43 4.41; H4 -0.76 0.51 4.39; C5 1.05 1.72 4.11; H6 2.06 1.64 3.67; H7 0.55 2.58 3.64; H8 1.19 1.97 5.18; Pt(s) -0.64 -1.48 0.05; Pt(s) -0.97 1.33 0.03; Pt(s) 1.64 0.20 0.02"}, "run_times": ["a search for a fragment's poses with the learned potential PET-MAD (84 atoms): 437 s on 16 vCPUs (AMD EPYC).", "relaxations with a learned potential, and not DFT (84 atoms): 20 s on one shared H100.", "rev-vdW-DF2 relaxation of a slab, 6 runs (76 to 84 atoms): 85 to 863 s each on 16 vCPUs (AMD EPYC, Intel Xeon).", "rev-vdW-DF2 single point on a slab, with a search for lower electronic states, 3 runs (76 to 84 atoms): 26 to 482 s each on 16 vCPUs (AMD EPYC).", "r²SCAN+rVV10 single point on a slab, with a search for lower electronic states, 2 runs (76 to 84 atoms): 201 to 401 s each on 16 vCPUs (AMD EPYC).", "optB88-vdW single point on a slab, with a search for lower electronic states, 2 runs (76 to 84 atoms): 106 to 158 s each on 16 vCPUs (AMD EPYC, Intel Xeon).", "RPBE single point on a slab, with a search for lower electronic states, 2 runs (76 to 84 atoms): 88 to 148 s each on 16 vCPUs (Intel Xeon).", "rev-vdW-DF2 force constants of an adsorbate by finite differences in the DFT code, 2 runs (84 atoms): 607 to 1,873 s each on 16 vCPUs (AMD EPYC, Intel Xeon)."]}